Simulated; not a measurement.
{"formula": "LaAgW2O8", "space_group": "P-1", "property": "phonon spectrum", "method": {"name": "harmonic phonons by finite displacements in r²SCAN", "program": "Our DFT code for the forces and phonopy 4.13 for the interpolation, with our own scripts for the force constants and sums", "known_error": "In our tests of r²SCAN, 11 of 136 crystals with a measured structure had an imaginary mode, and in 7 crystals whose lowest mode was at 20i to 73i cm⁻¹, VASP's lay within 9 cm⁻¹ of it."}, "notes": ["The force constants are from frozen waves at 8 distinct wavevectors, on a superlattice that is at least 10 Å across.", "The LO–TO splitting is from Born charges and ε∞ found by perturbation theory in our DFT code with r²SCAN.", "The optical frequencies at Γ are without the shift of the longitudinal modes.", "The zone's boundary is listed only where a wave doubles the cell.", "The dispersion's lines are in the reciprocal axes of the conventional cell, and run from Γ up to the wave that doubles the primitive cell. A point with * is interpolated, which is least sure for the lowest branches, and can make a real mode imaginary. At ζ = 0 the longitudinal modes have their shift for that direction.", "A negative frequency is an imaginary one.", "Wavevectors q are in the reciprocal axes of the conventional cell.", "The values leave out spin–orbit coupling.", "The remaining notes are on the crystal's structure and ground state.", "r²SCAN puts Cu's and Ag's filled d levels too high, so such a compound's gap is typically 0.8 to 1.5 eV too narrow, and can close."], "caution": "Some of these results are doubtful; see the notes after them.", "values": {"has_imaginary_modes": true, "most_imaginary_frequency_cm-1": -16, "most_imaginary_at": "q = (1/2, 1/2, 1/2)", "highest_frequency_cm-1": 917, "optical_frequencies_at_gamma_cm-1": [19, 51, 91, 94, 110, 114, 134, 142, 151, 186, 209, 218, 233, 249, 256, 269, 273, 328, 332, 364, 396, 396, 430, 493, 547, 566, 675, 688, 695, 782, 797, 875, 896], "highest_longitudinal_frequency_at_gamma_cm-1": 917, "frequencies_at_zone_boundary_cm-1": {"q = (1/2, 1/2, 1/2)": [-16, 27, 64, 72, 83, 97, 102, 111, 121, 132, 147, 168, 192, 210, 224, 227, 238, 256, 284, 290, 336, 341, 382, 393, 422, 449, 502, 543, 609, 649, 692, 714, 784, 831, 888, 894], "q = (1/2, 1/2, 0)": [-7, 44, 50, 59, 87, 88, 100, 111, 127, 150, 159, 172, 188, 197, 209, 245, 250, 254, 273, 289, 296, 332, 375, 393, 415, 423, 495, 545, 604, 663, 703, 748, 795, 795, 878, 905], "q = (1/2, 0, 0)": [24, 31, 63, 66, 70, 93, 111, 120, 122, 132, 148, 162, 175, 197, 228, 249, 250, 254, 276, 291, 307, 331, 352, 397, 421, 436, 514, 546, 659, 663, 722, 722, 788, 789, 881, 890], "q = (0, 0, 1/2)": [25, 40, 40, 69, 72, 76, 99, 113, 115, 125, 148, 180, 184, 188, 224, 230, 246, 247, 275, 305, 324, 340, 346, 391, 432, 469, 496, 545, 582, 667, 669, 704, 774, 878, 894, 901], "q = (0, 1/2, 1/2)": [30, 33, 49, 57, 74, 95, 103, 108, 114, 118, 149, 155, 188, 198, 201, 223, 258, 280, 285, 302, 308, 333, 368, 390, 417, 425, 493, 548, 584, 688, 694, 702, 779, 848, 880, 908], "q = (1/2, 0, 1/2)": [32, 43, 66, 74, 77, 79, 106, 111, 134, 138, 151, 161, 171, 187, 219, 237, 243, 246, 302, 302, 327, 332, 365, 390, 400, 443, 495, 547, 594, 665, 695, 706, 805, 853, 885, 889], "q = (0, 1/2, 0)": [32, 56, 60, 64, 65, 85, 96, 97, 117, 135, 159, 160, 185, 204, 219, 233, 242, 277, 278, 296, 301, 349, 373, 388, 427, 483, 486, 543, 591, 665, 683, 744, 788, 810, 899, 902]}, "dispersion_cm-1": {"(ζ, 0, 0)": {"ζ = 0": [0, 0, 0, 20, 51, 91, 94, 110, 115, 134, 142, 165, 186, 209, 218, 233, 255, 256, 269, 298, 329, 332, 364, 396, 411, 432, 493, 547, 670, 675, 695, 744, 782, 798, 876, 896], "ζ = 1/4*": [19, 29, 45, 48, 82, 84, 102, 107, 116, 132, 147, 164, 178, 209, 227, 229, 245, 263, 276, 294, 322, 331, 358, 396, 423, 425, 500, 547, 655, 680, 703, 738, 783, 795, 878, 895], "ζ = 1/2": [24, 31, 63, 66, 70, 93, 111, 120, 122, 132, 148, 162, 175, 197, 228, 249, 250, 254, 276, 291, 307, 331, 352, 397, 421, 436, 514, 546, 659, 663, 722, 722, 788, 789, 881, 890]}, "(0, ζ, 0)": {"ζ = 0": [0, 0, 0, 39, 74, 91, 98, 110, 114, 134, 144, 154, 186, 218, 219, 237, 256, 256, 269, 273, 328, 332, 372, 396, 422, 469, 493, 547, 566, 675, 695, 741, 782, 818, 896, 906], "ζ = 1/4*": [32, 35, 40, 53, 72, 83, 94, 108, 124, 128, 150, 158, 185, 212, 219, 233, 251, 266, 274, 279, 323, 339, 375, 387, 426, 476, 490, 545, 576, 672, 688, 742, 785, 814, 898, 904], "ζ = 1/2": [32, 56, 60, 64, 65, 85, 96, 97, 117, 135, 159, 160, 185, 204, 219, 233, 242, 277, 278, 296, 301, 349, 373, 388, 427, 483, 486, 543, 591, 665, 683, 744, 788, 810, 899, 902]}, "(0, 0, ζ)": {"ζ = 0": [0, 0, 0, 29, 57, 91, 94, 110, 130, 134, 145, 162, 186, 218, 220, 238, 251, 256, 269, 289, 332, 336, 366, 396, 421, 431, 493, 547, 589, 675, 693, 695, 782, 873, 896, 898], "ζ = 1/4*": [22, 28, 42, 53, 73, 81, 90, 107, 124, 130, 145, 166, 185, 210, 221, 230, 249, 252, 273, 299, 328, 340, 354, 393, 428, 448, 494, 546, 586, 668, 678, 706, 777, 875, 895, 900], "ζ = 1/2": [25, 40, 40, 69, 72, 76, 99, 113, 115, 125, 148, 180, 184, 188, 224, 230, 246, 247, 275, 305, 324, 340, 346, 391, 432, 469, 496, 545, 582, 667, 669, 704, 774, 878, 894, 901]}}, "density_of_states": {"bin_width_cm-1": 50, "percent_of_modes": [6, 12, 12, 7, 9, 8, 7, 5, 5, 3, 3, 1, 1, 5, 3, 3, 2, 5, 1], "percent_imaginary": 0.5}, "mean_frequency_cm-1": null, "zero_point_energy_meV_per_atom": null, "vibrational_entropy_J_per_K_mol_atoms": null, "isochoric_heat_capacity_J_per_K_mol_atoms": null}, "structure": {"cell": {"a": 5.18, "b": 5.892, "c": 6.502, "alpha": 64.84, "beta": 68.47, "gamma": 87.22}, "sites": [["Ag", "1a", 0, 0, 0], ["La", "1e", 0.5, 0.5, 0], ["W", "2i", 0.2646, 0.8291, 0.4765], ["O", "2i", 0.1253, 0.1806, 0.3197], ["O", "2i", 0.2452, 0.7314, 0.2601], ["O", "2i", 0.2888, 0.5386, 0.7112], ["O", "2i", 0.38, -0.0207, 0.7091]], "relaxed_in": "r²SCAN", "starting_structure": "a calculated one from the Alexandria database"}, "ground_state": {"method": "r²SCAN", "program": "our DFT code", "energy_above_hull_meV_per_atom": 33, "magnetic_order": "none"}, "notes_on_the_results": {"notes": ["There are imaginary modes at 2 of the 8 wavevectors that were calculated. The lowest calculated mode is 16i cm⁻¹ at q = (1/2, 1/2, 1/2). It has 67% of its kinetic energy on La, 15% on O and 11% on W. La moves furthest. So the crystal would probably distort at 0 K, unless zero-point motion prevents it. Heat can make such a structure stable, which harmonic phonons can't show.", "The sums over the modes don't count as values, since they need every mode to be real. With every imaginary mode, which is 0.5% of all, taken as a real one of the same size, the sums over the zone give a mean frequency of 346 cm⁻¹, a zero-point energy of 64.3 meV per atom, and at 298 K an entropy of 24.8 and a heat capacity of 19.1 J/(K·mol of atoms). The lowest gap in the spectrum runs from 514 to 543 cm⁻¹.", "The remaining notes are on the crystal's structure and ground state.", "The crystal lies 33 meV per atom above another structure of this formula, one built by analogy with a form of GdAgW₂O₈, in space group C2/m."]}, "run_times": {"this_property": ["Our DFT code, r²SCAN single point, 178 runs: from 8 s (12 atoms, 192 k-points) to 64 s (24 atoms, 96 k-points) on 16 vCPUs, summing to 61 min.", "Our DFT code, r²SCAN DFPT permittivity and Born charges with their ground state (12 atoms, 96 k-points, further k-points of its own for the field's response): 15 s on 16 vCPUs (AMD EPYC).", "phonopy, phonon spectrum and thermal properties from given force constants (12 atoms): 5 s on 4 vCPUs (AMD EPYC).", "phonopy, phonon density of states from given force constants (12 atoms): 3 s on 4 vCPUs (AMD EPYC).", "phonopy, phonon dispersion from given force constants (12 atoms): 2 s on 4 vCPUs (AMD EPYC).", "Together these used 16 vCPU-hours."]}}